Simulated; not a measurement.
{"formula": "K3Cu2PdF9", "space_group": "P4/mmm", "property": "band gap", "method": {"name": "HSE06, without phonons or spin–orbit coupling", "program": "dft", "known_error": "In our tests on 44 magnetic insulators of 3d metals, HSE06 missed the measured gap, mostly an edge of absorption, by 0.7 eV on average, and was usually too wide."}, "notes": ["Whether the gap is direct is judged in the zone of the magnetic cell, which is twice as large as the crystal's primitive cell and folds its bands.", "Excitations within a partly filled d shell can absorb light far below this gap.", "The remaining notes are on the crystal's structure and ground state.", "r²SCAN can choose the wrong magnetic order, or give one to a crystal that really has none."], "values": {"band_gap_eV": 3.21, "gap_type": "indirect", "least_direct_gap_eV": 3.26}, "structure": {"cell": {"a": 4.187, "c": 11.867}, "sites": [["K", "1a", 0, 0, 0], ["K", "2g", 0, 0, 0.3188], ["Cu", "2h", 0.5, 0.5, 0.1602], ["Pd", "1d", 0.5, 0.5, 0.5], ["F", "1c", 0.5, 0.5, 0], ["F", "2e", 0, 0.5, 0.5], ["F", "2h", 0.5, 0.5, 0.3189], ["F", "4i", 0, 0.5, 0.1614]], "relaxed_in": "r²SCAN", "starting_structure": "a calculated one, made by putting other elements into a structure from the Materials Project or the Crystallography Open Database and relaxing it with the learned potential PET-OMat"}, "ground_state": {"method": "r²SCAN", "program": "dft", "energy_above_hull_meV_per_atom": 26, "band_gap_eV": 0.2, "magnetic_order": "antiferromagnetic"}, "run_times": {"this_property": ["HSE06 single point with band energies (30 atoms, 25 k-points, bands at 4 k-points, spin-polarised): 42 s on 16 vCPUs (AMD EPYC)."]}}